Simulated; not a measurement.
{"material": "amorphous Sc₀.₈Y₀.₂O₁.₅ on SiGe₃", "family": "amorphous insulators on silicon, germanium and other cubic channels", "design": {"channel": "SiGe3", "host": "Sc", "guest": "Y", "share": 0.2, "nitrogen": 0}, "what": "one periodic stack of amorphous Sc₀.₈Y₀.₂O₁.₅ and SiGe₃(001), with two interfaces", "formula": "Sc40Y10Ge64O91Si24", "method": "A stack is periodic, with two abrupt interfaces on SiGe₃(001), and has no native oxide, interlayer, hydrogen or fixed charge. The insulator has just enough extra anions to take the electrons of the faces' cut bonds. The channel is an unstrained, ordered cell of eight atoms, and not a random alloy. The insulator was melted and quenched between the faces by the learned potential PET-MAD, with every mass set to 25 u, under restraints that keep the channel whole, its back bonds free of anions, the anions apart and the film unpolarised. Then r²SCAN relaxed it for up to about eight steps at one k-point, with the channel's inner planes held, and lined up the two sides by the potentials at their atoms. The insulator's edges are medians over 6 cells of the glass alone, which PET-MAD quenched and r²SCAN relaxed. They are from PBE0 with 1/ε∞ of exact exchange, in one snapshot of PET-MAD's zero-point and 300 K vibrations. The channel's edges are HSE06's at r²SCAN's lattice, with the valence edge raised as spin–orbit coupling raises r²SCAN's. The code is our DFT code, but for the channel's lattice and spin–orbit shift and the glass's ε∞, which are VASP's.", "check_against_measurements": {"summary": "This method failed its check, against internal photoemission from one group on 12 channels and photoemission from seven groups on silicon. Between channels, a change in the insulator's conduction edge over the channel's valence edge was 0.68 eV off (root mean square), where 0.5 was allowed and predicting no change gives 0.70. A change of insulator was 0.69 eV off for electrons, against 0.64, and 0.87 for holes, against 0.92. Without silica, both were about twice as far off as predicting no change. Against internal photoemission, the conduction edges of insulators other than silica lay 0.5 eV too low on silicon, on average, and 0.5 eV too high on germanium. Barriers for holes were 0.7 eV too high on average, and Al₂O₃'s and HfO₂'s on silicon 0.9 to 2.3 eV too high. Nine of the alloy channels weren't compared, SiGe among them. The channel's gap, which the barrier for electrons subtracts, is unchecked, as are the density, the permittivity and the bonds.", "properties": {}}, "caveats": ["The potential feels no long-range field, and it sets where the ions near the interface end up, and so the interface's dipole. Melting eight pairs again in r²SCAN moved their mean barriers by up to 0.7 eV, and the standard errors leave that out.", "A stack has a gap if r²SCAN gives it over 0.3 eV at its one k-point. The others are averaged in, and the mean is unsound if they are the majority.", "By our own rule, a cell is partly crystallised if its cations' strongest Bragg peak is over half a perfect crystal's. Glassy ones have 0.15 to 0.4 of it, and some lie between.", "The hybrid's gaps of these glasses can miss those of real films by about 2 eV either way. Silica's is 9.9 eV against a measured 8.9 (Afanas'ev and Stesmans, 2000)."], "this_stack": {"electron_barrier_ev": 1.977, "hole_barrier_ev": 3.159, "r2scan_gap_at_one_k_point_ev": 0.982}, "mean_of_all_stacks": {"electron_barrier_ev": 2.352, "hole_barrier_ev": 2.785, "percent_with_a_gap": 90.0}, "partly_crystallised": false, "strongest_bragg_peak_of_the_cations": 0.315, "mean_atom_of_the_channel_faces": {"bonds_to_insulator_anions": 2.062, "bonds_to_insulator_cations": 0.0, "bonds_along_the_face": 0.0, "share_with_under_four_bonds": 0.0}, "largest_force_left_ev_angstrom": 0.104, "quench_ps": 13.8, "structure_from_learned_potential": {"lattice_angstrom": [[11.229, 0.0, 0.0], [0.0, 11.229, 0.0], [0.0, 0.0, 32.118]], "sites_fractional": [["Ge", 0.0073, 0.9663, 0.4341], ["Ge", 0.2488, 0.2746, 0.4375], ["Ge", 0.9637, 0.4725, 0.4355], ["Ge", 0.2684, 0.7521, 0.4283], ["Ge", 0.4749, 0.9913, 0.4463], ["Ge", 0.7567, 0.25, 0.4281], ["Ge", 0.478, 0.4768, 0.4378], ["Ge", 0.7758, 0.7739, 0.4394], ["Ge", 0.366, 0.1241, 0.3973], ["Ge", 0.3831, 0.6131, 0.3888], ["Ge", 0.8848, 0.112, 0.3926], ["Ge", 0.8642, 0.6248, 0.393], ["Si", 0.1179, 0.3812, 0.3919], ["Si", 0.1302, 0.8636, 0.3865], ["Si", 0.6201, 0.3747, 0.3919], ["Si", 0.6262, 0.8845, 0.3997], ["Si", 0.2494, 1.0, 0.35], ["Si", 0.2456, 0.4983, 0.349], ["Si", 0.7476, 0.9968, 0.3517], ["Si", 0.7436, 0.4983, 0.35], ["Ge", 0.0011, 0.2486, 0.3498], ["Ge", 0.996, 0.7429, 0.3486], ["Ge", 0.4946, 0.2475, 0.3512], ["Ge", 0.5077, 0.7556, 0.3518], ["Ge", 0.1264, 0.1236, 0.3059], ["Ge", 0.3736, 0.3764, 0.3059], ["Ge", 0.1264, 0.6236, 0.3059], ["Ge", 0.3736, 0.8764, 0.3059], ["Ge", 0.6264, 0.1236, 0.3059], ["Ge", 0.8736, 0.3764, 0.3059], ["Ge", 0.6264, 0.6236, 0.3059], ["Ge", 0.8736, 0.8764, 0.3059], ["Ge", 0.0014, 0.9986, 0.2612], ["Ge", 0.2486, 0.2514, 0.2612], ["Ge", 0.0014, 0.4986, 0.2612], ["Ge", 0.2486, 0.7514, 0.2612], ["Ge", 0.5014, 0.9986, 0.2612], ["Ge", 0.7486, 0.2514, 0.2612], ["Ge", 0.5014, 0.4986, 0.2612], ["Ge", 0.7486, 0.7514, 0.2612], ["Ge", 0.3736, 0.1236, 0.2175], ["Ge", 0.3736, 0.6236, 0.2175], ["Ge", 0.8736, 0.1236, 0.2175], ["Ge", 0.8736, 0.6236, 0.2175], ["Si", 0.1264, 0.3764, 0.2175], ["Si", 0.1264, 0.8764, 0.2175], ["Si", 0.6264, 0.3764, 0.2175], ["Si", 0.6264, 0.8764, 0.2175], ["Si", 0.2486, 0.9986, 0.1748], ["Si", 0.2486, 0.4986, 0.1748], ["Si", 0.7486, 0.9986, 0.1748], ["Si", 0.7486, 0.4986, 0.1748], ["Ge", 0.0014, 0.2514, 0.1748], ["Ge", 0.0014, 0.7514, 0.1748], ["Ge", 0.5014, 0.2514, 0.1748], ["Ge", 0.5014, 0.7514, 0.1748], ["Ge", 0.1264, 0.1236, 0.1311], ["Ge", 0.3736, 0.3764, 0.1311], ["Ge", 0.1264, 0.6236, 0.1311], ["Ge", 0.3736, 0.8764, 0.1311], ["Ge", 0.6264, 0.1236, 0.1311], ["Ge", 0.8736, 0.3764, 0.1311], ["Ge", 0.6264, 0.6236, 0.1311], ["Ge", 0.8736, 0.8764, 0.1311], ["Ge", 0.0031, 0.9978, 0.084], ["Ge", 0.2545, 0.2488, 0.0837], ["Ge", 0.0024, 0.4949, 0.0864], ["Ge", 0.2571, 0.744, 0.0847], ["Ge", 0.507, 0.998, 0.0848], ["Ge", 0.7443, 0.2576, 0.0856], ["Ge", 0.5041, 0.4979, 0.0806], ["Ge", 0.7521, 0.7486, 0.0831], ["Ge", 0.3845, 0.1224, 0.0387], ["Ge", 0.3738, 0.6217, 0.0325], ["Ge", 0.8709, 0.1324, 0.043], ["Ge", 0.8625, 0.597, 0.0407], ["Si", 0.1354, 0.3836, 0.0417], ["Si", 0.1352, 0.868, 0.0418], ["Si", 0.6467, 0.3886, 0.0351], ["Si", 0.6403, 0.8883, 0.0384], ["Si", 0.2825, 0.9699, 0.9995], ["Si", 0.2135, 0.5196, 0.9896], ["Si", 0.7436, 0.037, 0.9932], ["Si", 0.8026, 0.4604, 0.9721], ["Ge", 0.9962, 0.2673, 0.001], ["Ge", 0.0082, 0.7196, 0.0033], ["Ge", 0.5308, 0.2391, 0.9939], ["Ge", 0.5063, 0.7751, 0.9932], ["O", 0.6904, 0.6788, 0.87], ["Sc", 0.941, 0.9679, 0.7691], ["O", 0.4502, 0.0194, 0.5007], ["Y", 0.8398, 0.585, 0.5264], ["O", 0.9922, 0.6592, 0.7275], ["O", 0.0421, 0.2955, 0.7133], ["Sc", 0.1681, 0.0132, 0.6075], ["Sc", 0.3527, 0.7475, 0.599], ["O", 0.1385, 0.9685, 0.7683], ["O", 0.5933, 0.7599, 0.9458], ["O", 0.2008, 0.8855, 0.8504], ["O", 0.7936, 0.8644, 0.7569], ["O", 0.5389, 0.2892, 0.5446], ["O", 0.4291, 0.5673, 0.5855], ["O", 0.3787, 0.8734, 0.9776], ["O", 0.2159, 0.0155, 0.9581], ["Sc", 0.1677, 0.0524, 0.7085], ["O", 0.7489, 0.3313, 0.7969], ["Sc", 0.5751, 0.7502, 0.6821], ["Sc", 0.9962, 0.6131, 0.8125], ["O", 0.7469, 0.7143, 0.6745], ["Sc", 0.4591, 0.6375, 0.7595], ["Y", 0.1086, 0.5551, 0.6012], ["O", 0.6928, 0.1856, 0.4721], ["Sc", 0.5118, 0.0339, 0.8452], ["O", 0.2903, 0.3764, 0.6658], ["O", 0.2507, 0.0816, 0.552], ["O", 0.7129, 0.3814, 0.9453], ["O", 0.9979, 0.4349, 0.7867], ["O", 0.4405, 0.1019, 0.6278], ["O", 0.2559, 0.2417, 0.7876], ["O", 0.0098, 0.0276, 0.8914], ["O", 0.7102, 0.4512, 0.5303], ["O", 0.0801, 0.3916, 0.8799], ["O", 0.8527, 0.2286, 0.8798], ["Sc", 0.1209, 0.3213, 0.6573], ["O", 0.5999, 0.7313, 0.7459], ["Sc", 0.5661, 0.4504, 0.5737], ["Y", 0.278, 0.8925, 0.5145], ["Y", 0.5107, 0.7599, 0.8751], ["O", 0.4348, 0.9341, 0.8873], ["Sc", 0.4768, 0.376, 0.8194], ["O", 0.3595, 0.8766, 0.4459], ["Sc", 0.6192, 0.9126, 0.7608], ["O", 0.4873, 0.3143, 0.7524], ["Y", 0.4483, 0.2543, 0.6796], ["O", 0.1771, 0.2596, 0.4874], ["O", 0.6513, 0.2734, 0.6934], ["Y", 0.8414, 0.5695, 0.646], ["Sc", 0.9795, 0.4682, 0.7253], ["O", 0.4917, 0.2665, 0.9399], ["O", 0.0745, 0.3563, 0.5909], ["O", 0.5118, 0.3701, 0.6283], ["O", 0.1021, 0.6062, 0.9721], ["O", 0.6413, 0.1291, 0.9768], ["Sc", 0.3936, 0.5112, 0.647], ["O", 0.9908, 0.0192, 0.7068], ["O", 0.0228, 0.0631, 0.5769], ["Sc", 0.1624, 0.3739, 0.8145], ["Sc", 0.7842, 0.8064, 0.8277], ["O", 0.7163, 0.4676, 0.6133], ["Sc", 0.4124, 0.9696, 0.6693], ["O", 0.3896, 0.7022, 0.8177], ["O", 0.2036, 0.5162, 0.5423], ["O", 0.3069, 0.7483, 0.7403], ["Sc", 0.7146, 0.2767, 0.5249], ["O", 0.934, 0.3924, 0.9699], ["O", 0.7561, 0.2135, 0.581], ["Sc", 0.0418, 0.2145, 0.897], ["Sc", 0.2807, 0.8736, 0.9141], ["O", 0.0349, 0.1732, 0.959], ["Sc", 0.8054, 0.6928, 0.7364], ["Sc", 0.4112, 0.1584, 0.7718], ["Sc", 0.9126, 0.1759, 0.7041], ["O", 0.5987, 0.4028, 0.8643], ["O", 0.933, 0.6174, 0.5859], ["O", 0.1479, 0.1456, 0.6512], ["Sc", 0.9369, 0.2159, 0.5895], ["O", 0.0444, 0.2215, 0.8268], ["O", 0.847, 0.1281, 0.7577], ["Sc", 0.348, 0.6025, 0.5183], ["O", 0.354, 0.1034, 0.7124], ["Sc", 0.7732, 0.7435, 0.9313], ["Sc", 0.0929, 0.3854, 0.5244], ["Sc", 0.7095, 0.3024, 0.6357], ["Sc", 0.2611, 0.6115, 0.8549], ["Sc", 0.0353, 0.8378, 0.8712], ["O", 0.6077, 0.8736, 0.8246], ["O", 0.2166, 0.1805, 0.8864], ["O", 0.26, 0.4433, 0.9508], ["O", 0.5896, 0.0833, 0.7813], ["Y", 0.3299, 0.3177, 0.9061], ["O", 0.3948, 0.7605, 0.5386], ["O", 0.6607, 0.1105, 0.8698], ["O", 0.9637, 0.2502, 0.5272], ["O", 0.8544, 0.3632, 0.448], ["O", 0.7498, 0.7033, 0.4861], ["O", 0.8383, 0.0001, 0.8243], ["Y", 0.4412, 0.1338, 0.56], ["O", 0.1011, 0.9927, 0.4785], ["O", 0.4754, 0.5941, 0.6936], ["Sc", 0.6509, 0.274, 0.9031], ["O", 0.9929, 0.5066, 0.4894], ["O", 0.4504, 0.2085, 0.8377], ["Y", 0.1898, 0.0882, 0.8277], ["O", 0.4647, 0.8201, 0.6369], ["O", 0.072, 0.6489, 0.8721], ["O", 0.3598, 0.3782, 0.452], ["O", 0.1087, 0.8371, 0.9275], ["O", 0.2232, 0.9171, 0.6705], ["O", 0.973, 0.7985, 0.8121], ["O", 0.8211, 0.0081, 0.9516], ["O", 0.3262, 0.4366, 0.8495], ["O", 0.8466, 0.8449, 0.8868], ["Sc", 0.9075, 0.3403, 0.8316], ["O", 0.3689, 0.9971, 0.8], ["Y", 0.1687, 0.7354, 0.6975], ["Sc", 0.0907, 0.1198, 0.5212], ["O", 0.8366, 0.5778, 0.9428], ["O", 0.8826, 0.2592, 0.6484], ["Sc", 0.9985, 0.5251, 0.909], ["O", 0.9147, 0.8058, 0.9701], ["O", 0.8053, 0.638, 0.7957], ["O", 0.1721, 0.5648, 0.803], ["O", 0.2481, 0.6432, 0.6413], ["O", 0.8801, 0.5029, 0.8582], ["O", 0.5505, 0.9243, 0.7034], ["Sc", 0.8252, 0.038, 0.8866], ["Sc", 0.661, 0.3851, 0.7441], ["O", 0.2183, 0.8562, 0.5812], ["O", 0.5708, 0.511, 0.787], ["O", 0.8971, 0.869, 0.4537], ["Sc", 0.7381, 0.145, 0.8059], ["O", 0.4883, 0.5485, 0.4856], ["O", 0.2316, 0.7068, 0.4792], ["Sc", 0.7085, 0.5315, 0.8367], ["Sc", 0.027, 0.9736, 0.9531], ["Sc", 0.2787, 0.8473, 0.7939], ["O", 0.8036, 0.4898, 0.7147], ["O", 0.3375, 0.7071, 0.9012], ["O", 0.0312, 0.4971, 0.6624]]}, "structure_after_r2scan": {"lattice_angstrom": [[11.229, 0.0, 0.0], [0.0, 11.229, 0.0], [0.0, 0.0, 32.118]], "sites_fractional": [["Ge", 0.0019, 0.9646, 0.4361], ["Ge", 0.2442, 0.2786, 0.4393], ["Ge", 0.9589, 0.4737, 0.4363], ["Ge", 0.2644, 0.7537, 0.4303], ["Ge", 0.469, 0.9926, 0.4466], ["Ge", 0.7575, 0.2493, 0.4297], ["Ge", 0.4777, 0.4721, 0.445], ["Ge", 0.7704, 0.7769, 0.4399], ["Ge", 0.3607, 0.1266, 0.3987], ["Ge", 0.3846, 0.6118, 0.3937], ["Ge", 0.8855, 0.1136, 0.3937], ["Ge", 0.8611, 0.6267, 0.3939], ["Si", 0.1166, 0.3843, 0.3931], ["Si", 0.1274, 0.8642, 0.3885], ["Si", 0.6187, 0.3736, 0.3948], ["Si", 0.624, 0.8877, 0.4004], ["Si", 0.2479, 0.9992, 0.3504], ["Si", 0.248, 0.5003, 0.3501], ["Si", 0.7482, 0.9982, 0.3517], ["Si", 0.7417, 0.4974, 0.3507], ["Ge", 0.0021, 0.2497, 0.35], ["Ge", 0.9955, 0.7431, 0.3488], ["Ge", 0.4932, 0.2488, 0.352], ["Ge", 0.5065, 0.7547, 0.3528], ["Ge", 0.1264, 0.1236, 0.3059], ["Ge", 0.3736, 0.3764, 0.3059], ["Ge", 0.1264, 0.6236, 0.3059], ["Ge", 0.3736, 0.8764, 0.3059], ["Ge", 0.6264, 0.1236, 0.3059], ["Ge", 0.8736, 0.3764, 0.3059], ["Ge", 0.6264, 0.6236, 0.3059], ["Ge", 0.8736, 0.8764, 0.3059], ["Ge", 0.0014, 0.9986, 0.2612], ["Ge", 0.2486, 0.2514, 0.2612], ["Ge", 0.0014, 0.4986, 0.2612], ["Ge", 0.2486, 0.7514, 0.2612], ["Ge", 0.5014, 0.9986, 0.2612], ["Ge", 0.7486, 0.2514, 0.2612], ["Ge", 0.5014, 0.4986, 0.2612], ["Ge", 0.7486, 0.7514, 0.2612], ["Ge", 0.3736, 0.1236, 0.2175], ["Ge", 0.3736, 0.6236, 0.2175], ["Ge", 0.8736, 0.1236, 0.2175], ["Ge", 0.8736, 0.6236, 0.2175], ["Si", 0.1264, 0.3764, 0.2175], ["Si", 0.1264, 0.8764, 0.2175], ["Si", 0.6264, 0.3764, 0.2175], ["Si", 0.6264, 0.8764, 0.2175], ["Si", 0.2486, 0.9986, 0.1748], ["Si", 0.2486, 0.4986, 0.1748], ["Si", 0.7486, 0.9986, 0.1748], ["Si", 0.7486, 0.4986, 0.1748], ["Ge", 0.0014, 0.2514, 0.1748], ["Ge", 0.0014, 0.7514, 0.1748], ["Ge", 0.5014, 0.2514, 0.1748], ["Ge", 0.5014, 0.7514, 0.1748], ["Ge", 0.1264, 0.1236, 0.1311], ["Ge", 0.3736, 0.3764, 0.1311], ["Ge", 0.1264, 0.6236, 0.1311], ["Ge", 0.3736, 0.8764, 0.1311], ["Ge", 0.6264, 0.1236, 0.1311], ["Ge", 0.8736, 0.3764, 0.1311], ["Ge", 0.6264, 0.6236, 0.1311], ["Ge", 0.8736, 0.8764, 0.1311], ["Ge", 0.0031, 0.9977, 0.0854], ["Ge", 0.2535, 0.2494, 0.0849], ["Ge", 0.0009, 0.4962, 0.0872], ["Ge", 0.2574, 0.743, 0.0854], ["Ge", 0.505, 0.0001, 0.0853], ["Ge", 0.7428, 0.2574, 0.0863], ["Ge", 0.5035, 0.4979, 0.0813], ["Ge", 0.7524, 0.7481, 0.0843], ["Ge", 0.3795, 0.1235, 0.0392], ["Ge", 0.3729, 0.6204, 0.0331], ["Ge", 0.871, 0.1307, 0.0446], ["Ge", 0.8631, 0.6009, 0.0413], ["Si", 0.1335, 0.3824, 0.0433], ["Si", 0.1332, 0.8685, 0.0439], ["Si", 0.643, 0.3878, 0.0354], ["Si", 0.6395, 0.8877, 0.0404], ["Si", 0.2766, 0.9698, 0.0021], ["Si", 0.2115, 0.5176, 0.9919], ["Si", 0.7411, 0.0352, 0.9962], ["Si", 0.7958, 0.4629, 0.9767], ["Ge", 0.9928, 0.2682, 0.0035], ["Ge", 0.0082, 0.723, 0.0059], ["Ge", 0.5281, 0.2385, 0.9962], ["Ge", 0.5021, 0.7781, 0.9963], ["O", 0.6837, 0.6846, 0.8725], ["Sc", 0.9321, 0.972, 0.7708], ["O", 0.4456, 0.0247, 0.5013], ["Y", 0.8356, 0.5959, 0.5255], ["O", 0.9879, 0.6602, 0.7364], ["O", 0.0295, 0.3016, 0.7154], ["Sc", 0.1707, 0.0283, 0.6081], ["Sc", 0.344, 0.7541, 0.6001], ["O", 0.1333, 0.9764, 0.7705], ["O", 0.5869, 0.7611, 0.9486], ["O", 0.1964, 0.8893, 0.8523], ["O", 0.7858, 0.8664, 0.7586], ["O", 0.5439, 0.2907, 0.5431], ["O", 0.419, 0.5748, 0.5857], ["O", 0.3739, 0.8745, 0.9808], ["O", 0.2073, 0.0134, 0.961], ["Sc", 0.1593, 0.0558, 0.7106], ["O", 0.7387, 0.3373, 0.7984], ["Sc", 0.5662, 0.7539, 0.6835], ["Sc", 0.9999, 0.6316, 0.8052], ["O", 0.7382, 0.716, 0.6764], ["Sc", 0.4496, 0.6424, 0.761], ["Y", 0.098, 0.5607, 0.6033], ["O", 0.6977, 0.185, 0.4745], ["Sc", 0.5044, 0.0397, 0.8479], ["O", 0.2793, 0.3877, 0.667], ["O", 0.2442, 0.0924, 0.5519], ["O", 0.7132, 0.3793, 0.948], ["O", 0.9905, 0.4449, 0.7894], ["O", 0.4175, 0.1019, 0.6273], ["O", 0.2519, 0.2471, 0.7907], ["O", 0.0033, 0.0309, 0.8926], ["O", 0.7152, 0.4558, 0.5325], ["O", 0.0654, 0.3962, 0.8802], ["O", 0.8454, 0.23, 0.8802], ["Sc", 0.1109, 0.3293, 0.6594], ["O", 0.5926, 0.7354, 0.7477], ["Sc", 0.5562, 0.4554, 0.5672], ["Y", 0.2702, 0.8997, 0.5153], ["Y", 0.5031, 0.7637, 0.8769], ["O", 0.429, 0.9381, 0.8901], ["Sc", 0.4651, 0.3799, 0.821], ["O", 0.3546, 0.8783, 0.4489], ["Sc", 0.6133, 0.9183, 0.7625], ["O", 0.4788, 0.3186, 0.7568], ["Y", 0.4292, 0.2574, 0.6768], ["O", 0.1635, 0.2662, 0.4886], ["O", 0.628, 0.2855, 0.6926], ["Y", 0.8265, 0.5694, 0.6464], ["Sc", 0.9668, 0.4711, 0.7275], ["O", 0.4909, 0.2658, 0.9422], ["O", 0.0654, 0.3629, 0.5945], ["O", 0.4942, 0.3676, 0.6244], ["O", 0.1037, 0.61, 0.9769], ["O", 0.6362, 0.1259, 0.9821], ["Sc", 0.3889, 0.5165, 0.6458], ["O", 0.9827, 0.0245, 0.7092], ["O", 0.0205, 0.0749, 0.5797], ["Sc", 0.154, 0.3789, 0.8162], ["Sc", 0.776, 0.8108, 0.8298], ["O", 0.6951, 0.4747, 0.6146], ["Sc", 0.4022, 0.9714, 0.671], ["O", 0.3833, 0.7098, 0.8194], ["O", 0.1926, 0.5227, 0.5451], ["O", 0.3016, 0.7544, 0.7417], ["Sc", 0.7275, 0.2807, 0.5252], ["O", 0.9284, 0.396, 0.9758], ["O", 0.7493, 0.2156, 0.5829], ["Sc", 0.034, 0.2181, 0.8987], ["Sc", 0.2739, 0.8761, 0.916], ["O", 0.0258, 0.1751, 0.9605], ["Sc", 0.7899, 0.6927, 0.7388], ["Sc", 0.4042, 0.1617, 0.7725], ["Sc", 0.902, 0.1796, 0.7051], ["O", 0.585, 0.411, 0.8668], ["O", 0.9216, 0.6177, 0.5873], ["O", 0.1422, 0.1546, 0.6546], ["Sc", 0.928, 0.2231, 0.5927], ["O", 0.0386, 0.2265, 0.8281], ["O", 0.8339, 0.1325, 0.7583], ["Sc", 0.3377, 0.6077, 0.5206], ["O", 0.3458, 0.1076, 0.7141], ["Sc", 0.7671, 0.7467, 0.9336], ["Sc", 0.0823, 0.3921, 0.5257], ["Sc", 0.6887, 0.3081, 0.6345], ["Sc", 0.2531, 0.6171, 0.8558], ["Sc", 0.0291, 0.8415, 0.8719], ["O", 0.601, 0.8782, 0.8264], ["O", 0.2086, 0.1862, 0.8891], ["O", 0.2576, 0.441, 0.9531], ["O", 0.5802, 0.0881, 0.7842], ["Y", 0.3309, 0.3176, 0.9071], ["O", 0.3858, 0.7672, 0.5401], ["O", 0.654, 0.1148, 0.8721], ["O", 0.9497, 0.2597, 0.5306], ["O", 0.8524, 0.3638, 0.4515], ["O", 0.7357, 0.7091, 0.4867], ["O", 0.8284, 0.0054, 0.8257], ["Y", 0.4372, 0.1419, 0.5581], ["O", 0.0914, 0.994, 0.482], ["O", 0.4676, 0.5966, 0.6948], ["Sc", 0.6475, 0.282, 0.9039], ["O", 0.988, 0.5124, 0.4905], ["O", 0.4411, 0.2149, 0.8429], ["Y", 0.1834, 0.094, 0.8299], ["O", 0.4558, 0.823, 0.639], ["O", 0.0592, 0.6525, 0.8697], ["O", 0.358, 0.3733, 0.458], ["O", 0.1016, 0.8373, 0.9281], ["O", 0.216, 0.9201, 0.6738], ["O", 0.9682, 0.814, 0.8118], ["O", 0.8138, 0.0072, 0.9534], ["O", 0.3145, 0.4421, 0.8515], ["O", 0.8425, 0.8472, 0.8882], ["Sc", 0.8995, 0.3459, 0.8331], ["O", 0.3624, 0.0038, 0.803], ["Y", 0.1643, 0.7361, 0.6991], ["Sc", 0.0803, 0.1265, 0.5224], ["O", 0.8277, 0.5808, 0.9464], ["O", 0.8666, 0.2715, 0.651], ["Sc", 0.9799, 0.5298, 0.9067], ["O", 0.9127, 0.8072, 0.9722], ["O", 0.8011, 0.6441, 0.799], ["O", 0.1727, 0.5737, 0.8017], ["O", 0.2406, 0.6487, 0.6423], ["O", 0.856, 0.4946, 0.8638], ["O", 0.5405, 0.9277, 0.7056], ["Sc", 0.8178, 0.0415, 0.8881], ["Sc", 0.6462, 0.3905, 0.7455], ["O", 0.2125, 0.8678, 0.5835], ["O", 0.5609, 0.5168, 0.7886], ["O", 0.8925, 0.8683, 0.457], ["Sc", 0.7296, 0.1515, 0.8078], ["O", 0.4844, 0.5313, 0.4965], ["O", 0.2246, 0.7128, 0.4818], ["Sc", 0.6981, 0.5361, 0.8385], ["Sc", 0.0196, 0.9732, 0.9542], ["Sc", 0.2731, 0.8548, 0.7956], ["O", 0.7917, 0.4986, 0.7179], ["O", 0.3299, 0.7097, 0.9029], ["O", 0.0209, 0.5094, 0.6658]]}, "definitions": "The barrier for holes is the channel's valence edge less the insulator's, and that for electrons is the insulator's conduction edge less the channel's. By our own rule, the glass's valence edge passes over one filled level for every 20 anions, which in oxides usually puts it 0.2 to 0.7 eV under the highest, and with nitrogen can put it further. Its conduction edge passes over up to as many empty levels that are spread over fewer than ten atoms.", "run_times": ["r²SCAN and HSE06 on the channel's crystal in our DFT code (8 atoms): 227 s on 16 vCPUs (AMD EPYC).", "melt, quench and vibrations of the glass with PET-MAD, 6 runs (100 atoms): 1,062 to 2,041 s each on 4 vCPUs (AMD EPYC, Intel Xeon).", "r²SCAN relaxation of the glass in our DFT code, 6 runs (100 atoms): 71 to 405 s each on 16 vCPUs (AMD EPYC, Intel Xeon).", "levels of the glass in our DFT code, once with HSE06 and twice with dielectric-dependent PBE0, 6 runs (100 atoms): 217 to 459 s each on 16 vCPUs (AMD EPYC, Intel Xeon).", "melt and quench of the insulator on the channel with PET-MAD, 10 runs (229 atoms): 816 to 1,332 s each on 16 vCPUs (AMD EPYC, Intel Xeon).", "r²SCAN relaxation of the stack in our DFT code, 10 runs (229 atoms): 188 to 735 s each on 16 vCPUs (AMD EPYC, Intel Xeon)."]}